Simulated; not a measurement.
{"film": "amorphous InGaZnO₄ (cooled at 3 K/ps)", "defect": "one added H", "method": "Plane-wave PAW DFT in VASP 6.6.1, with the potentials In_d, Ga_d_GW, Zn, O and H, at 450 eV, in a periodic amorphous cell of about 72 metal atoms, made self-consistent at the one k-point (¼, ¼, ¼). Each run begins with a rough one in PBEsol, which in a charged cell gives a BRMIX warning, as it starts from neutral atoms. Every run is a single point at a structure that r²SCAN relaxed in our DFT code, in a cell that a learned potential had quenched. A defect's structure is a minimum from a search about one site. It needn't be the lowest there, nor its charge the stable one. The cell has one defect for about 100 O, and a uniform background cancels any charge. Its O are matched to the perfect film's by the least movement, which also names any vacant site, and a distance from the defect is from the nearest of that site and its H. r²SCAN and LAK are meta-GGAs, and HSE06 is a screened hybrid. A shift is a core electron's binding energy, as XPS sees it, less its element's mean in the perfect cell. An initial-state shift has no hole, and is that of the depth of r²SCAN's 1s level, for the metals too. A shift with the hole comes from the cost in total energy of taking an electron from one atom's O 1s, In 3d, Ga 2p or Zn 2p shell and out of the cell, while the valence electrons relax, without spin, and the atoms and the other core electrons are held. That cost less the 1s level's depth is set against its mean over eight O, or two atoms of that metal, drawn at random from the perfect cell, and the difference is added to the initial-state shift. A defect's cell is aligned with the perfect one on the levels of the half of the atoms that lie furthest from the defect. The atoms described are any hydroxyl's O, the nearest metal to any H on metal and, where electrons are trapped, the nearby metal or pair of metals whose spheres gain most s electrons in r²SCAN. Beside an H, those must also match the metals that hold the electrons in our DFT code. If that leaves no O or no metal, the most changed one is added, which is that within 4 Å whose 1s level the defect moves most, up or down. In, Ga and Zn count as bonded to O within 2.65, 2.35 and 2.5 Å, and to H within 2.45, 2.2 and 2.25, and H to O within 1.3.", "film's_making": "The film is modelled by 8 cubic, periodic and stoichiometric cells of 168 atoms, with no surface and no hydrogen of their own. A learned potential cooled each from a melt, at 3 K/ps from 1,900 to 700 K, at no pressure. r²SCAN relaxed the cells to zero pressure, though a cube keeps a shear stress of about 1 GPa, and aged them: it put a vacancy (neutral, and +2) or a proton at each O, or a hydride beside each metal atom, relaxed, undid that and relaxed again, and kept any form that was over 0.04 eV lower with no O–O or metal–metal bond. A wider search can still find lower ones. A sputtered or ALD film isn't made so, and its structure may differ.", "known_errors": "An initial-state shift can have the wrong sign beside a defect: in our first 450 or so defects, r²SCAN's hole added 0.4 to 1.0 eV at a hydroxyl, and took 0.3 to 1.0 eV from a metal with trapped electrons, 0.2 ± 0.1 from a hydride's metal and 0.1 ± 0.2 from an O beside a vacancy. Beside a charged defect that was alone, with no free carriers, the shifts would be roughly 0.2 eV higher for each positive charge and lower for each negative one, which can be 100% of them, and that isn't added. The few drawn atoms leave the zero of the shifts with a hole unsure by about 0.04 eV, or 8% of a shift of 0.5 eV. In five defects' cells, a cutoff of 600 eV or four k-points moved r²SCAN's shifts by at most 0.01 eV, or 2% of their mean size. Between gases, such shifts were within about 5% of those of PySCF with all electrons, though each metal had only two or three gases. No larger cell was tried, and no second code has repeated a film.", "lab_check": "Against hydroxyls' measured O 1s shifts in eight crystalline hydroxides and oxyhydroxides, r²SCAN's were 14% (0.16 eV) off on average, mostly too small, which passes our bar of 25%. LAK's and HSE06's were 12% off. In amorphous InGaZnO₄, ZnGa₂O₄ and ZnAl₂O₄, seven separations of O 1s from a metal's line, less the same in that metal's own oxide, were 92% (0.23 eV) off in r²SCAN, which misses that bar, though the sources themselves scatter by 0.1 to 0.3 eV. The shifts of metal–metal bonds in GaSe and InSe had the right sign and were 33% too small, but are too few for a test. No shift at a vacancy or a hydride was checked.", "series": "XPS shifts: added H atoms in amorphous InGaZnO₄ (cooled at 3 K/ps)", "cell": {"name": "cell 3, site 111", "atoms_with_no_defect": "In24 Ga24 Zn24 O96", "side_Å": 12.85, "film's_density_g/cm³": 5.88}, "charge": "+1", "hydrogen_is": "a hydroxyl", "atoms_within_4_Å_of_the_defect_or_described_below,_by_their_numbers_in_this_cell,_xyz_in_Å": "H 168: 0.00 0.00 0.00; O 124: 0.68 0.72 0.00; O 144: -0.96 -1.39 -0.42; Zn 48: 2.00 -0.15 -1.25; Zn 51: -0.35 -2.19 1.21; In 10: -0.79 2.38 -0.72; O 76: -0.96 1.07 -2.44; Ga 44: 1.34 2.05 1.58; In 17: -2.91 -0.46 -0.34; O 117: -2.56 1.55 -0.05; In 5: -0.28 -2.45 -2.17; O 137: 0.41 1.28 3.02; O 153: 0.08 3.31 0.95; O 73: 1.41 -1.37 -2.83; O 72: -1.09 -1.61 2.91; O 157: 3.13 -1.56 -0.55; O 143: 1.38 -2.91 1.55; Ga 43: -1.02 0.20 3.46; O 83: 2.83 2.21 0.45; O 104: 2.40 1.22 -2.62; Zn 63: 2.36 2.73 -1.29; Ga 24: -2.01 0.00 -3.44", "about_this_form": ["The film doesn't go back once this defect is undone, so its changes include a lasting rearrangement."], "atoms": [{"line": "O 1s of atom 124", "is": "a hydroxyl's O", "neighbours_(and_how_many_O_each_metal_has)": "Zn at 2.02 Å (4 O), Ga at 2.16 Å (5 O), In at 2.32 Å (6 O); H at 0.991 Å", "from_the_defect_Å": 0.99, "in_the_perfect_film": "Ga at 2.00 Å (5 O), Zn at 2.00 Å (4 O), Zn at 2.06 Å (4 O), In at 2.36 Å (6 O)", "moved_from_there_Å": 0.36, "initial-state_shift_in_r²SCAN_eV": 0.67, "of_which_the_change_from_the_perfect_film_eV": 0.69, "shift_with_the_hole_eV": {"r²SCAN": 1.1, "LAK": 1.22, "HSE06": 1.1}}, {"line": "Zn 2p of atom 51", "is": "the most changed metal within 4 Å", "neighbours": "O at 1.90, 1.92, 1.95 and 2.12 Å; nearest metal Zn at 2.82 Å", "from_the_defect_Å": 2.53, "in_the_perfect_film": "O at 1.94, 1.99, 2.02 and 2.06 Å; nearest metal Zn at 3.07 Å", "moved_from_there_Å": 1.03, "initial-state_shift_in_r²SCAN_eV": 0.3, "of_which_the_change_from_the_perfect_film_eV": 0.32, "shift_with_the_hole_eV": {"r²SCAN": 0.29, "LAK": 0.25, "HSE06": 0.31}}], "other_atoms_within_4_Å": {"columns": "the atom (and its neighbours), its distance from the defect in Å, its initial-state shift in r²SCAN, and the change in that from the perfect film, in eV", "rows": ["O 144 (In2Zn) 1.74 0.24 0.68", "Zn 48 (4 O) 2.36 0.13 0.07", "In 10 (6 O) 2.61 -0.17 -0.14", "O 76 (InGaZn) 2.83 -0.35 -0.09", "Ga 44 (5 O) 2.91 -0.15 0.24", "In 17 (5 O) 2.97 0.09 0.23", "O 117 (In3) 3.00 -0.52 0.04", "In 5 (6 O) 3.29 0.02 0.25", "O 137 (Ga2Zn) 3.30 0.03 0.17", "O 153 (InGaZn) 3.44 -0.23 0.06", "O 73 (In3Zn) 3.45 -0.10 0.13", "O 72 (InGaZn2) 3.50 0.25 0.08", "O 157 (InGaZn) 3.53 -0.12 0.17", "O 143 (Ga2Zn) 3.57 0.39 0.22", "Ga 43 (4 O) 3.61 0.00 0.13", "O 83 (InGaZn) 3.62 -0.40 0.13", "O 104 (In2Zn3, was In2Zn2) 3.75 -0.05 0.08", "Zn 63 (4 O) 3.83 0.13 0.00", "Ga 24 (4 O) 3.99 -0.01 -0.02"]}, "initial-state_shifts_in_r²SCAN_of_the_cell's_95_O_other_than_a_hydroxyl's": {"mean_change_from_the_perfect_film_of_the_11_within_4_Å_eV": 0.15, "greatest_eV": {"here": 1.11, "at_the_same_sites_in_the_perfect_film": 1.07}, "number_over_+0.8_eV": {"here": 3, "at_the_same_sites_in_the_perfect_film": 1}}, "rough_addition_to_the_shifts_beside_the_defect_if_it_were_alone,_with_no_background_or_free_carriers,_as_a_point_charge_in_the_film's_calculated_static_permittivity_eV": 0.2, "mean_seconds_for_one_hole_on_16_vCPUs,_with_the_last_two_starting_from_r²SCAN's_orbitals": {"the start in PBEsol": 293, "r²SCAN": 426, "LAK": 474, "HSE06": 3462}, "run_times": ["r²SCAN ground state, with core levels and field gradients, in VASP, 2 runs (168 to 169 atoms): 425 to 847 s each on 16 vCPUs (AMD EPYC, Intel Xeon).", "single points with a core hole in r²SCAN, then LAK, then HSE06, in VASP, 2 runs (169 atoms): 3,881 to 5,431 s each on 16 vCPUs (AMD EPYC, Intel Xeon).", "LAK ground state, with core levels and field gradients, in VASP (169 atoms): 712 s on 16 vCPUs (AMD EPYC).", "HSE06 ground state, with core levels and field gradients, in VASP (169 atoms): 2,945 s on 16 vCPUs (AMD EPYC)."]}